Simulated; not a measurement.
{"formula": "Cu2TiSb", "space_group": "P4/mmm", "property": "electric field gradients and quadrupole couplings", "method": {"name": "r²SCAN", "program": "dft", "known_error": "In our tests on 74 crystals, 83 quadrupole couplings of various elements lay typically 10% from the measured ones, and within 25% four times in five, though small ones can be far off."}, "notes": ["The gradients are for atoms at rest. Vzz is the tensor's principal value of largest size. A coupling is the size of eQVzz/h, for the isotope's tabulated quadrupole moment Q (Stone, IAEA, INDC(NDS)-0833, 2021).", "Spin–orbit coupling is left out, which can move the gradients at and beside Sb. In our tests it moved some heavy elements' by next to nothing, and Bi's in Bi₂Se₃ by over half."], "caution": "Some of these results are doubtful; see the notes after them.", "values": {"sites": {"Cu": {"Vzz_1e21_V_per_m2": -3.46, "asymmetry": 0.33, "Vzz_axis": "at right angles to c", "isotope": "63Cu", "quadrupole_coupling_size_MHz": 18.4, "highest_NQR_line_MHz": 9.36}, "Ti": {"Vzz_1e21_V_per_m2": -3.13, "asymmetry": 0.0, "isotope": "49Ti", "quadrupole_coupling_size_MHz": 18.7, "highest_NQR_line_MHz": 4.0}, "Sb": {"Vzz_1e21_V_per_m2": 22.2, "asymmetry": 0.0, "isotope": "121Sb", "quadrupole_coupling_size_MHz": 292, "highest_NQR_line_MHz": 87.6}}}, "structure": {"cell": {"a": 3.905, "c": 4.015}, "sites": [["Cu", "2e", 0, 0.5, 0.5], ["Ti", "1a", 0, 0, 0], ["Sb", "1c", 0.5, 0.5, 0]], "relaxed_in": "r²SCAN", "starting_structure": "a calculated one from the Alexandria database"}, "ground_state": {"method": "r²SCAN", "program": "dft", "energy_above_hull_meV_per_atom": 120, "magnetic_order": "none"}, "notes_on_the_results": {"notes": ["By Löwdin's projections, Cu's d orbitals hold 9.74 electrons, and dxy + dx²−y² − (dxz + dyz)/2 − dz² is 0.00, with z along the axis of Vzz. These counts move charge from anions to cations, so they compare only between sites with like neighbours, and to about 0.03 electron. A positive imbalance makes Vzz more positive, but uneven p orbitals, which aren't counted, often outweigh it.", "At Ti and Sb, a coarser mesh of k-points may change the gradient by up to a quarter, or by 0.04 × 10²¹ V/m² where it is small."]}, "run_times": {"this_property": ["r²SCAN single point with electric field gradients (4 atoms, 16,000 k-points): 17 s on 16 vCPUs (AMD EPYC).", "r²SCAN single point with electric field gradients (4 atoms, 6,300 k-points): 28 s on 4 vCPUs (AMD EPYC).", "r²SCAN single point (4 atoms, 3,528 k-points): 21 s on 4 vCPUs (AMD EPYC).", "Together these used 7.8 vCPU-minutes."]}}